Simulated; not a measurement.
{"formula": "MgCdTe2", "space_group": "R3m", "property": "point defect", "of": {"defect": "Cd on Te's site", "site": ["Te", "3a", 0, 0, 0.8755]}, "method": {"name": "HSE06 supercell at one k-point, with the atoms held where r²SCAN+rVV10 left them after a search in PBEsol, and corrected for its size", "program": "VASP 6.6.1, with our DFT code for the band gap and the permittivities, and pydefect 0.10.1 for the correction", "known_error": "This sort of defect wasn't checked systematically, but donors' levels deeper than 0.1 eV were 0.3 eV from measured ones on average, and anion vacancies' 0.5 eV."}, "notes": ["Charges from +2 to −4 were calculated, in a supercell of 48 atoms whose images lie 12.1 Å apart. There, at one mean-value k-point, away from Γ, VASP relaxed 21 defect structures with PBEsol, and then, with r²SCAN+rVV10, the best at each charge that the defect held. A relaxation stops, often at its first step in the second functional, once it is predicted to gain under 4 meV more in the first or 8 meV in the second, and that gain is counted. One that runs out of steps may have up to 50 meV left. The size correction (after Kumagai and Oba) uses a static permittivity of 8.6 to 8.7 by axis. Of two sites it is on the one that is lowest at a charge of −4, by 1.42 eV in PBEsol. Its other charges were started only there, and on another site its levels may differ.", "Only the nearest neighbours are listed, so longer bonds may be left out.", "The remaining notes are on the crystal's structure and ground state.", "The gap in r²SCAN+rVV10 is typically 20 to 30% too narrow, by our tests.", "With spin–orbit coupling a gap in r²SCAN+rVV10 is usually too narrow, so it needn't be nearer the real one than the gap without."], "caution": "Some of these results are doubtful; see the notes after them.", "values": {"host_band_gap_eV": 2.22, "stable_charges": [2, 1, 0, -1], "transition_levels": [{"charges": "+2/+1", "above_valence_band_eV": 1.16, "below_conduction_band_eV": 1.06}, {"charges": "+1/0", "above_valence_band_eV": 1.22, "below_conduction_band_eV": 1.0}, {"charges": "0/-1", "above_valence_band_eV": 2.05, "below_conduction_band_eV": 0.17}]}, "structure": {"cell": {"a": 4.585, "c": 22.399}, "sites": [["Mg", "3a", 0, 0, 0], ["Cd", "3a", 0, 0, 0.4986], ["Te", "3a", 0, 0, 0.3725], ["Te", "3a", 0, 0, 0.8755]], "relaxed_in": "r²SCAN+rVV10", "starting_structure": "a calculated one from the Alexandria database"}, "ground_state": {"method": "r²SCAN+rVV10", "program": "our DFT code", "energy_above_hull_meV_per_atom": 2, "magnetic_order": "none"}, "notes_on_the_results": {"notes": ["VASP then ran HSE06 on six of the defect's structures and on the perfect cell, with the atoms held. Those are the states that were stable in r²SCAN or might become so, and the hybrid hasn't tested any other charge. The valence-band top is the perfect cell's highest level, moved by r²SCAN's step from its k-point to the true top, and the gap of 2.2 eV is HSE06's by our DFT code. These values leave out spin–orbit coupling, which narrows the ground state's gap by 0.26 eV.", "As the Fermi level rises through the gap, the defect's charge goes from +2 to +1, then 0, then −1. (+2/+1) lies 1.16 eV above the valence-band top and 1.06 eV below the conduction-band bottom. (+1/0) lies 1.22 eV above the valence-band top and 1.00 eV below the conduction-band bottom. (0/−1) lies 2.05 eV above the valence-band top and 0.17 eV below the conduction-band bottom.", "Counting from the valence-band top, the study from r²SCAN+rVV10's energies, in the same gap, has (+2/+1) at 0.99 eV; (+1/0) at 1.03 eV; (0/−1) at 1.96 eV.", "At a charge of −1, with one unpaired electron and 56% of the atoms' spin on two Cd and one Mg, it has 3 Cd at 2.71 to 2.87 Å and 1 Mg at 2.77 Å, where Te had 1 Mg at 2.79 Å and 3 Cd at 2.82 Å, and lies 0.5 Å off the site, and 2 Cd atoms have moved 0.9 Å off their sites. At a charge of 0, it has 3 Cd at 2.71 to 2.86 Å and 1 Mg at 3.02 Å, where Te had 1 Mg at 2.79 Å and 3 Cd at 2.82 Å, and lies 0.4 Å off the site, and 2 Cd atoms have moved 0.9 to 1.0 Å off their sites. At a charge of +1, with one unpaired electron and 62% of the atoms' spin on three Cd, it has 3 Cd at 2.82 to 3.15 Å, where Te had 1 Mg at 2.79 Å and 3 Cd at 2.82 Å (of which 1 Mg is now 3.48 Å away), and lies 0.3 Å off the site. At a charge of +2, it has 2 Cd at 3.04 Å, 1 Mg at 3.13 Å and 3 Te at 3.48 to 3.52 Å, where Te had 1 Mg at 2.79 Å and 3 Cd at 2.82 Å (of which 1 Cd is now 4.94 Å away), and lies 1.5 Å off the site.", "The charge +1 is stable by only 0.03 eV, which is within this method's error, so it may not be stable at all."]}, "run_times": {"this_property": ["Our DFT code, r²SCAN single point, 2 runs (4 atoms): 4 s (64 k-points) and 8 s (256 k-points) on 4 vCPUs (AMD EPYC).", "Our DFT code, r²SCAN single point with band energies, 3 runs (4 atoms): from 4 s (196 k-points, bands at 4 k-points) to 11 s (64 k-points, bands at 68 k-points) on 4 vCPUs (AMD EPYC), summing to 20 s.", "Our DFT code, HSE06 single point (4 atoms, 64 k-points): 15 s on 16 vCPUs (AMD EPYC).", "Our DFT code, r²SCAN DFPT Γ-point phonons, permittivity and Born charges with their ground state (4 atoms, 108 k-points, 500-point k-mesh for the density and further k-points of its own for the field's response): 48 s on 4 vCPUs (AMD EPYC).", "pydefect, finite-size charge corrections, 33 runs: 2 to 4 s each on 4 vCPUs, summing to 85 s.", "Its runs, timed or not, include those on the perfect crystal, and the semilocal search for the defect's structures."]}}